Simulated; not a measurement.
{"formula": "Y2Ru2O7", "space_group": "Fd-3m", "property": "surface energy and band edges", "of": {"face": "(1 1 1)", "terminations": ["3 O, with YRu3 at 0.51 Å beneath it as cut", "3 O, with O at 0.23 Å beneath it as cut"]}, "method": {"name": "r²SCAN on a slab", "program": "dft"}, "notes": ["The cut breaks 9.0 Y–O (2.20 to 2.46 Å) and 6.7 Ru–O (1.99 to 2.01 Å) bonds per nm², for the two new faces together.", "The slab's two sides differ, so its energy and stress are their means, and any pair of numbers is in the order of the terminations.", "The slab is bare and stoichiometric. A learned potential (PET-OMat) chose its cut.", "The remaining notes are on the crystal's structure and ground state.", "r²SCAN can choose the wrong magnetic order, or give one to a crystal that really has none."], "caution": "Some of these results are doubtful; see the notes after them.", "values": {"mean_surface_energy_J_per_m2": null, "ionisation_energy_eV": null, "electron_affinity_eV": null}, "structure": {"origin_choice": 2, "cell": {"a": 10.149}, "sites": [["Y", "16c", 0, 0, 0], ["Ru", "16d", 0.5, 0.5, 0.5], ["O", "8a", 0.125, 0.125, 0.125], ["O", "48f", 0.4138, 0.125, 0.125]], "relaxed_in": "r²SCAN", "starting_structure": "a calculated one from the Materials Project", "slab": {"atoms": 132, "thickness_A": 17.6, "surface_cell": {"a": 7.18, "b": 12.43, "gamma": 90.0}}}, "ground_state": {"method": "r²SCAN", "program": "dft", "energy_above_hull_meV_per_atom": 0, "magnetic_order": "antiferromagnetic", "kind_of_order_is_decided_in_this_method": false}, "notes_on_the_results": {"notes": ["As cut, the slab seems to have an electric field inside, from a polar cut or from charge that passes between its sides, and it wasn't relaxed. Another termination of this face needn't have one. Such a field tilts a slab's levels, and makes its energy depend on its thickness. So its figures are unreliable, and none is given as a value.", "The remaining notes are on the crystal's structure and ground state.", "The magnetic order is undecided, since the states that were compared may fill their orbitals differently.", "In its magnetic order, a distortion shifts atoms by up to 0.02 Å, which is averaged out in the structure that is given.", "Without a U, the gap in r²SCAN of a compound with moments on an open d shell can be several times too narrow.", "The ground state leaves out spin–orbit coupling, which is strong on Ru, and can change or remove the moments, and with them the order and any gap."], "on_the_method": {"known_error": "None applies, since it gives no value."}}, "run_times": {"this_property": ["The learned potential PET-OMat, first guess at the structure, which DFT may not use (44 atoms): 7 s on 4 vCPUs (Intel Xeon).", "The learned potential PET-OMat, screening and relaxations of candidate slabs, 6 runs: from 9 s (at most 96 atoms) to 12 min (at most 200 atoms, 4 faces) on 16 vCPUs (AMD EPYC), summing to 24 min.", "r²SCAN single point, 14 runs (spin-polarised): from 47 s (44 atoms, 60 k-points) to 75 min (132 atoms, 16 k-points, cell with vacuum) on 16 vCPUs, summing to 3.7 h.", "r²SCAN single point, 8 runs (spin-polarised): from 13 min (44 atoms, 440 k-points) to 7.8 h (264 atoms, 20 k-points, cell with vacuum) on 32 vCPUs, summing to 17 h.", "r²SCAN relaxation in a fixed cell, 4 runs (spin-polarised, cell with vacuum): from 70 min (88 atoms, 24 k-points, 5 steps) to 4.6 h (132 atoms, 16 k-points, 5 steps) on 16 vCPUs (AMD EPYC), summing to 8.9 h.", "r²SCAN relaxation in a fixed cell, 5 runs (spin-polarised, cell with vacuum): from 2.4 h (176 atoms, 4 k-points, 20 steps) to 5.7 h (88 atoms, 16 k-points, 10 steps) on 32 vCPUs, summing to 19 h.", "r²SCAN single point with band energies, 2 runs (bands at 14 k-points, spin-polarised, cell with vacuum): 2.2 h (264 atoms, 6 k-points) and 2.6 h (132 atoms, 48 k-points) on 32 vCPUs (AMD EPYC).", "r²SCAN single point with band energies, 4 runs (spin-polarised): from 27 s (44 atoms, 18 k-points, bands at 1 k-point) to 94 min (132 atoms, 16 k-points, bands at 20 k-points, cell with vacuum) on 16 vCPUs, summing to 2.4 h.", "HSE06 single point with band energies (44 atoms, 18 k-points, bands at 1 k-point, spin-polarised): 7.7 min on 32 vCPUs (AMD EPYC).", "HSE06 single point, 3 runs (88 atoms, spin-polarised, cell with vacuum): from 1.9 h (6 k-points) to 2.3 h (9 k-points) on 32 vCPUs (AMD EPYC), summing to 6.4 h.", "r²SCAN relaxation in a fixed cell, with its SCF unconverged, 2 runs (88 atoms, spin-polarised, cell with vacuum): 21 min (12 k-points) and 41 min (16 k-points) on 16 vCPUs (AMD EPYC).", "HSE06 single point, with its SCF unconverged (88 atoms, 9 k-points, spin-polarised, cell with vacuum): 11 min on 32 vCPUs (AMD EPYC).", "r²SCAN single point, with its SCF unconverged, 2 runs (264 atoms, 6 k-points, spin-polarised, cell with vacuum): 7.0 to 11 h each on 32 vCPUs (AMD EPYC).", "r²SCAN single point, out of memory (264 atoms, 6 k-points, spin-polarised, cell with vacuum): 2 s on 32 vCPUs (AMD EPYC).", "Together these used 2338 vCPU-hours.", "These runs were for 6 cuts of its faces together."]}}